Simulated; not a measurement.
{"formula": "Rb2KPdF6", "space_group": "I4/m", "property": "magnetic ordering temperature, exchange couplings and magnons", "method": {"name": "r²SCAN fit to collinear orders' energies, with a classical Monte Carlo", "program": "The DFT code and UppASD 6.0.2", "known_error": "On insulators in our tests, it came within a quarter of the measured ordering temperature for 8 of 17, and was mostly too high."}, "notes": ["The couplings are from the energies of collinear orders, with the relaxed crystal held. 12 runs were made, in cells of up to 40 atoms. The k-meshes have 16 to 36 points.", "The Curie–Weiss temperature is much rougher than an ordering temperature, and can have the wrong sign where couplings compete.", "With the same couplings, quantum spins S would have mean-field and Curie–Weiss temperatures (S + 1)/S times as large as these classical ones.", "The remaining notes are on the crystal's structure and ground state.", "r²SCAN can choose the wrong magnetic order, or give one to a crystal that really has none."], "caution": "Some of these results are doubtful; see the notes after them.", "values": {"neel_temperature_K": null}, "structure": {"cell": {"a": 6.156, "c": 9.451}, "sites": [["Rb", "4d", 0, 0.5, 0.25], ["K", "2a", 0, 0, 0], ["Pd", "2b", 0, 0, 0.5], ["F", "4e", 0, 0, 0.2681], ["F", "8h", 0.2213, 0.3458, 0]], "relaxed_in": "r²SCAN", "starting_structure": "a calculated one from the Alexandria database"}, "ground_state": {"method": "r²SCAN", "program": "dft", "energy_above_hull_meV_per_atom": 0, "magnetic_order": "antiferromagnetic"}, "notes_on_the_results": {"notes": ["The fit is too poor for any of the figures below to be given as a value. Such a misfit comes from couplings of more than two spins, from orbitals that are filled differently in different orders, or from longer couplings than could be fitted.", "They are fitted to E = −Σ J e·e over pairs of unit vectors, so a positive J favours parallel spins. There are 3 couplings, out to 8.7 Å, which take in those of longer bonds. Of the couplings, 2 are too small to tell from none, and taken as none. The fit misses the energies by 0.08 meV per spin, where those energies span 0.57 meV per spin. The spins are Pd 1.0 μB, by the orders' net moments.", "The chief couplings in meV, each with the first atom's number of such neighbours and how their spins lie: Pd–Pd −0.13 (4 at 8.71 Å, opposed).", "All of one atom's couplings add up to: Pd +0.50 meV. In such a sum each counts as positive where it favours this order. In the model, parallel spins lie 0.50 meV per spin above this order, with the structure held.", "In the model this order is stable against every small turn, so no spiral, canting or other order lies lower.", "In a classical Monte Carlo (UppASD) it orders at 0.90 K, against 1.9 K in mean field. In one direction its order has next to no stiffness, since its layers or chains are hardly coupled or since couplings cancel, and a lone layer or chain of such spins never quite orders. So the Monte Carlo's figure is only an estimate: the temperature at which the order spreads across the finite sample that was simulated, or across one of its layers. Whether and where the real crystal orders would depend on its anisotropy and on quantum fluctuations, which are left out. The Curie–Weiss temperature is −1.9 K for these classical spins.", "Magnons, by UppASD's linear spin-wave theory without anisotropy: their band is 1.0 meV wide, and long waves travel at 0.93 km/s in the fastest direction. The long waves' speed in the slowest direction couldn't be settled. But the long waves depend too much on distant couplings for that to be given as a value.", "The remaining notes are on the crystal's structure and ground state.", "Without a U, the gap in r²SCAN of a compound with moments on an open d shell can be several times too narrow."]}, "run_times": {"this_property": ["r²SCAN single point, 8 runs (spin-polarised): from 11 s (20 atoms, 32 k-points) to 25 s (40 atoms, 16 k-points) on 16 vCPUs (Intel Xeon), summing to 2.3 min.", "r²SCAN single point, 4 runs (20 atoms, spin-polarised): from 28 s to 31 s (both of those: 30 k-points) on 4 vCPUs (Intel Xeon), summing to 1.9 min.", "UppASD, classical Heisenberg Monte Carlo temperature scan with the model's ground state and spin waves (2 spins and 4 couplings per cell, supercells of some thousands of spins): 20 s on 16 vCPUs (AMD EPYC).", "Together these used 50 vCPU-minutes."]}}